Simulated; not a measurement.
{"formula": "BaCuAgSb2", "space_group": "P4/nmm", "property": "orbital make-up of the electronic states", "method": {"name": "r²SCAN+rVV10, with Löwdin's projections of the states", "program": "our DFT code", "known_error": "In our tests on 61 crystals, our DFT code and VASP agreed within 0.05 eV on a centre and 1 point on a share nine times in ten, but another choice of orbitals often changes a share by 10 to 60% of itself, and typically moves a centre by 0.1 eV, or by 0.3 for an early metal's d and 0.7 for a metal's p."}, "notes": ["Our DFT code projects the states on free atoms' orbitals, made orthogonal by Löwdin's method, and our own script averages over energy, so counts and shares are approximate.", "A shell's centre is the mean energy of the middle 80% of its filled states, over all its element's atoms, and its marks are the means around their 10% and 90% points. Its count includes its share of the bonds, so a formally empty shell has one too.", "Energies are from the Fermi level, and states are counted down to −12 eV, or −17 for Ba 5p, Sb 5s and Sb 5p. A shell may have gaps between its marks, so its centre is a mean and needn't be a level. Weight in a distant band can pull a mark far out, and the centre too.", "Densities of states are of both spins, and are converged to about 5%, except beside narrow peaks and in dips. Those at the Fermi level are averaged over about 0.1 eV, so beside a steep edge they take in its tail.", "The rest of the states lies in shells that aren't named, such as most elements' outer s, or in no orbital, as between the atoms. Most metals' empty p shells aren't projected on, so their neighbours' counts and shares take in part of that weight.", "The empty d shell of Ba is projected on for the shares, and not for the counts.", "The d shell of Ba is wide enough to take in part of the neighbours' states, so its weight at the Fermi level can be too high.", "These states are calculated without spin–orbit coupling, which would split Ba 5p and Sb 5p."], "structure": {"origin_choice": 2, "cell": {"a": 4.756, "c": 10.965}, "sites": [["Ba", "2c", 0.25, 0.25, 0.2494], ["Cu", "2c", 0.25, 0.25, 0.6181], ["Ag", "2a", 0.75, 0.25, 0], ["Sb", "2b", 0.75, 0.25, 0.5], ["Sb", "2c", 0.25, 0.25, 0.8561]], "relaxed_in": "r²SCAN+rVV10", "starting_structure": "a calculated one from the Open Quantum Materials Database"}, "values": {"filled_shells": {"Ba 5p": {"electrons_per_atom": 6.0, "centre_eV": -13.53, "lower_mark_eV": -13.7, "upper_mark_eV": -12.8}, "Cu 3d": {"electrons_per_atom": 9.8, "centre_eV": -3.13, "lower_mark_eV": -3.9, "upper_mark_eV": -2.2}, "Ag 4d": {"electrons_per_atom": 9.9, "centre_eV": -4.73, "lower_mark_eV": -5.3, "upper_mark_eV": -3.6}, "Sb 5s": {"electrons_per_atom": 1.8, "centre_eV": -9.29, "lower_mark_eV": -10.9, "upper_mark_eV": -4.2}, "Sb 5p": {"electrons_per_atom": 4.1, "centre_eV": -2.72, "lower_mark_eV": -5.7, "upper_mark_eV": -0.6}}, "states_at_the_fermi_level_per_eV_per_atom": 0.35, "mean_states_per_eV_per_atom_in_ranges_from_the_fermi_level": {"−1.5 to 0 eV": 0.51, "−0.3 to 0 eV": 0.41, "0 to 0.3 eV": 0.29, "0 to 1.5 eV": 0.18}, "shares_at_the_fermi_level_percent": {"Sb 5p": 64, "Ba 5d": 11, "Cu 3d": 10, "Ag 4d": 6, "Sb 5s": 3, "the rest": 6}, "states_at_the_fermi_level_per_eV_per_atom_of_its_element": {"Ba 5d": 0.19, "Cu 3d": 0.17, "Ag 4d": 0.097, "Sb 5s": 0.03, "Sb 5p": 0.55}}, "ground_state": {"method": "r²SCAN+rVV10", "program": "our DFT code", "energy_above_hull_meV_per_atom": 0, "magnetic_order": "none"}, "notes_on_the_results": {"notes": ["Within 1.5 eV of the Fermi level the density of states, per eV and atom and averaged over about 0.1 eV, is highest (0.77) at the lower end of that range. Within 1.5 eV of the Fermi level it is lowest (0.11) at +0.70 eV."]}, "run_times": {"this_property": ["Our DFT code, r²SCAN+rVV10 single point with density of states, 2 runs (10 atoms, 256 k-points, 1,176-point k-mesh for the density of states): 29 to 32 s each on 16 vCPUs (AMD EPYC).", "Of these, the runs added for the analysis of the shells (methods run: r²SCAN+rVV10) used 7.7 vCPU-minutes.", "Of these, the runs added for the analysis of the Fermi level (methods run: r²SCAN+rVV10) used 8.5 vCPU-minutes.", "A calculation may also rest on runs that weren't added for it."]}}